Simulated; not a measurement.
{"formula": "MnPt2Cu5", "space_group": "Pbam", "property": "altermagnetism and spin splitting", "method": {"name": "r²SCAN", "program": "The DFT code and BoltzTraP2 26.3.1", "known_error": "Its classing of a given order agreed with a second analysis for all 137 antiferromagnets in our tests, and r²SCAN overstated the largest splitting by 40% in the one metal that we set against photoemission (Yang et al., arXiv:2405.12575)."}, "notes": ["The remaining notes are on the crystal's structure and ground state.", "r²SCAN can give a metal moments that are too large, or that the real one lacks, and can choose the wrong order."], "structure": {"cell": {"a": 5.267, "b": 10.522, "c": 3.713}, "sites": [["Mn", "2a", 0, 0, 0], ["Pt", "4h", 0.252, 0.1247, 0.5], ["Cu", "2c", 0, 0.5, 0], ["Cu", "4g", 0.0038, 0.2514, 0], ["Cu", "4h", 0.2469, 0.372, 0.5]], "relaxed_in": "r²SCAN", "starting_structure": "a calculated one from the Alexandria database"}, "values": {"is_altermagnet": true, "largest_spin_moment_within_a_sphere_μB": 3.98, "wave_type": "d", "mean_splitting_in_the_top_1_eV_of_filled_states_eV": 0.042, "mean_splitting_in_the_bottom_1_eV_of_empty_states_eV": 0.081, "largest_splitting_in_those_filled_states_eV": 0.527, "largest_spin_polarisation_of_a_current_percent": 6, "is_clearly_below_other_sorts_of_order": true, "best_other_order_less_best_altermagnet_meV_per_magnetic_atom": 4.0}, "ground_state": {"method": "r²SCAN", "program": "dft", "energy_above_hull_meV_per_atom": 22, "magnetic_order": "antiferromagnetic"}, "notes_on_the_results": {"notes": ["In the calculated order, spins are parallel out to 5.27 Å, and opposed in all of the Mn–Mn pairs at 5.88 Å and in none at 6.44 Å. The real crystal's pattern can be another.", "It is an altermagnet, of d-wave type. No translation or inversion takes one spin's atoms to the other's, but a twofold screw rotation does. So the two spins' bands are split, with a sign that changes across two surfaces through Γ. Of the orders that were searched, the best that isn't an altermagnet lies 4 meV per Mn higher. That compares the best order of each sort on the structure and k-points of the search's rougher runs, and so leaves out what each gains by relaxing. An order that alternates from cell to cell is no altermagnet. For each of the 7 distinct ways to double the cell, the one that is most like this order was also run, with no atom moved from this order's own relaxed structure. The lowest of those, which alternates across the (100) planes, lies 12 meV per Mn higher. The energy that is given for the best other order counts the lowest of the doubled cells too.", "The splittings leave out spin–orbit coupling, and are between each band and the same band of the other spin at its k-point. A mean splitting is over a mesh of 1,009 k-points that is skewed to keep off the planes where symmetry allows no splitting. The largest splitting found in the top 1 eV of the filled states is 0.53 eV, between −0.38 and +0.15 eV from the Fermi level, at a point near k = (0.1, 0.2, 0.5). Bands are paired in order of energy, which understates a splitting where they cross. By BoltzTraP2, at 300 K and with one relaxation time for both spins, a current is polarised by up to 6%, one way along [2 1 0] and the other way along [2 −1 0]. Here k is in the reciprocal axes of the conventional cell."]}, "run_times": {"this_property": ["r²SCAN single point with band energies, 2 runs (16 atoms, 420 k-points, bands at 252 k-points, spin-polarised): 84 s to 1.9 min each on 16 vCPUs (Intel Xeon).", "BoltzTraP2, band interpolation and Boltzmann transport for one spin (16 atoms, 10 bands, 281 irreducible k-points): 3 s on 16 vCPUs (Intel Xeon).", "r²SCAN single point, 8 runs (spin-polarised): from 30 s (16 atoms, 192 k-points) to 97 s (32 atoms, 96 k-points) on 16 vCPUs (Intel Xeon), summing to 8.0 min.", "Together these used 3.0 vCPU-hours."]}}